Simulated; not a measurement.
{"formula": "EuSnF7", "space_group": "P2_1", "property": "a calculation that gave no result", "of": {"calculation": "magnetocrystalline anisotropy", "settings": {"functional": "r2SCAN", "self-consistent": true}}, "method": {"name": "magnetocrystalline anisotropy, for the crystal as relaxed in r²SCAN", "program": "dft"}, "notes": ["The remaining notes are on the crystal's structure and ground state.", "A real form can lie above another if it is made at high pressure or temperature. DFT can also misrank two forms, as r²SCAN puts rutile above anatase, and hcp Co above bcc.", "r²SCAN puts Eu's filled 4f levels too high, which narrows the gap of a compound of divalent Eu or closes it, and its volume can be 5% too small. It also binds trivalent Eu too weakly, by about 0.6 eV for each Eu atom beyond its usual error, in our test against measurement.", "Beside the open 4f shell of trivalent Ce, Eu or Yb, the gap in r²SCAN usually opens at the 4f levels, and was 4 to 8 times too narrow in our tests on five oxides.", "With spin–orbit coupling a gap in r²SCAN is usually too narrow, so it needn't be nearer the real one than the gap without.", "r²SCAN can choose the wrong magnetic order, or give one to a crystal that really has none."], "caution": "The crystal's structure or ground state is in some doubt; see the notes after the results.", "structure": {"cell": {"a": 6.092, "b": 5.708, "c": 8.239, "beta": 102.32}, "sites": [["Eu", "2a", 0.1575, 0, 0.1887], ["Sn", "2a", 0.3109, -0.0099, 0.7253], ["F", "2a", 0.0567, 0.2078, 0.7111], ["F", "2a", 0.0475, 0.3139, 0.0267], ["F", "2a", 0.1114, 0.7131, 0.7074], ["F", "2a", 0.2634, -0.0009, 0.4822], ["F", "2a", 0.3655, -0.0135, 0.9693], ["F", "2a", 0.4641, 0.7436, 0.2609], ["F", "2a", 0.4403, 0.2684, 0.2692]], "relaxed_in": "r²SCAN", "starting_structure": "a measured one from the Crystallography Open Database"}, "ground_state": {"method": "r²SCAN", "program": "dft", "energy_above_hull_meV_per_atom": 8, "magnetic_order": "ferromagnetic", "kind_of_order_is_decided_in_this_method": false}, "notes_on_the_results": {"notes": ["The anisotropy is not settled, since the spins' response to spin–orbit coupling comes out unstable. An unstable response may be the method's fault, or the calculated collinear order may be no minimum.", "The remaining notes are on the crystal's structure and ground state.", "The crystal lies 8 meV per atom above another structure of this formula, one from the Materials Project in space group P2_1/c.", "Its Eu has a moment of about 6 μB, which marks it as trivalent, or nearly so. The real trivalent ion has no moment in its ground state, since its orbital moment, which is left out here, cancels its spin. r²SCAN also puts its one empty majority-spin 4f level at or just above the Fermi level, which closes any real gap or makes it far too narrow.", "The magnetic order is undecided, since the lowest states are too close to rank with confidence."]}, "run_times": {"this_calculation": ["r²SCAN single point with force-theorem magnetic anisotropy, stopped by an error, 3 runs (18 atoms, 75 k-points, spin-polarised): 2.9 to 3.5 min each on 16 vCPUs (AMD EPYC), summing to 9.6 min."]}}